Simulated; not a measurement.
{"subject": "Segregation of B to the coincidence interface of Ru(0001) with bcc Ta(110)", "series": ["Guests at the coincidence interface of Ru(0001) with bcc Ta(110), in which the guest changes", "B at the interfaces of Ru (hcp), in which the other material or the faces that meet changes"], "method": "Plane-wave PAW r²SCAN, at a cutoff of 450 eV, with no spin–orbit coupling, zero-point energy or entropy. The periodic cell has 124 sites and one guest for every 0.76 nm² of the interface, 8.1 Å from its images. Its size is fixed, and its second interface, whose atoms are held, is 15.1 Å away across the Ru. The learned potential PET-MAD proposed forms at the interface from 72 starts. r²SCAN relaxed 7 of those forms, mostly the likeliest to be lowest. The perfect crystal, in a cell of 96 sites, was searched likewise. The starts had the guest both on sites and in holes, and an atom that it replaces goes to the perfect crystal. A guest beside a vacancy wasn't tried, and a large one may lie lower there. Nor was it tried on the sites of the Ta or inside that, where it may lie lower. Relaxations ran to 0.015 eV/Å, looser than the program's default, on 5 k-points with a Gaussian smearing of 0.25 eV. Each energy is a single point on 31 k-points, at a smearing of 0.15 eV, with a search for lower electronic states, extrapolated to no smearing. In those the program solves a few k-points and interpolates to the rest, which isn't its default, and the search's trials take a coarser mesh. The other cells' meshes are about as dense. The other methods are such single points on r²SCAN's lowest structures, scaled to their own volume of Ru: PBEsol (360 eV, lengths × 0.9954) and RPBE (360 eV, lengths × 1.0116). Neighbours are an element's atoms up to 1.25 times as far as its nearest. A segregation energy is a form's energy less that of the guest's lowest form in the perfect crystal, so a negative one means that the interface binds it. Whether the guest would dissolve or precipitate isn't tested.", "known_errors": "In our tests on 6 cases at interfaces, twice the area moved the lowest segregation energy by 0.04 eV on average (8% of the mean size, and at most 0.11 eV), and the change in the work of separation by 0.07 eV on average (8% of the mean size, and at most 0.18 eV). Harder searches on other potentials found a form over 0.05 eV lower, in the bulk or at the interface, in none of 20 random cases, and on the faces in 4 of 20. None of those tests had a compound wire or SiO2. ", "lab_check": "Too few measurements could be compared to pass or fail our segregation energies at interfaces. Against the only one, a loosely measured enthalpy at Al's interface with Al₂O₃, r²SCAN bound the guest too weakly, by 57% of the measured size.", "clean_interface": {"method": "r²SCAN", "surface_cells_of_wire_and_partner": [6, 5], "angle_between_their_shortest_lattice_vectors_deg": 19.5, "wire_strain_percent": 0, "partner_principal_strains_percent": [0.2, -1.8], "wire_thickness_A": 15.1, "partner_thickness_A": 9.4, "wire_atoms_in_a_full_layer": 12, "wire_atoms_added_at_the_interface": 0, "wires_outer_layers": [{"atoms": 12, "spacing_from_the_partners_first_layer_A": 2.3}], "pairs_across_the_interface": {"Ru-Ta": {"shortest_A": 2.49, "within_3.79_A": {"pairs_per_nm2": 57.9, "mean_A": 3.06}}}, "work_of_separation_J_m2": 5.22, "work_of_parting_one_layer_within_the_wire_J_m2": 4.83, "found_by": "learned potentials' searches over translations and the number of the wire's atoms, with the lowest forms relaxed in r²SCAN. The orientation and termination were chosen, and the interface was kept sharp."}, "in_the_perfect_crystal": [{"form": "interstitial", "r²SCAN": {"nearest_site_of_the_clean_cell_A": 1.89, "guest_to_neighbours_A": {"Ru": [2.02, 2.02, 2.02, 2.02, 2.02, 2.02]}, "guest_Voronoi_volume_A3": 8.2, "largest_move_of_the_host_A": 0.13, "guest_Bader_charge_e": -0.12}}, {"form": "in place of Ru", "r²SCAN": {"site_without_the_guest": {"neighbours": "12 Ru at a mean 2.67 Å", "Voronoi_volume_A3": 13.5}, "guest_off_that_site_A": 0.63, "guest_to_neighbours_A": {"Ru": [2.19, 2.19, 2.45, 2.46, 2.48, 2.48]}, "guest_Voronoi_volume_A3": 12.8, "largest_move_of_the_host_A": 0.06, "guest_Bader_charge_e": -0.16, "above_the_lowest_eV": 1.07}}], "at_the_interface": [{"form": "interstitial, on the plane", "such_places_per_nm2": 2.63, "r²SCAN": {"nearest_site_of_the_clean_cell_A": 1.65, "guest_to_neighbours_A": {"Ru": [1.98, 2.09, 2.2], "Ta": [2.14, 2.28, 2.39, 2.65]}, "guest_Voronoi_volume_A3": 10.2, "largest_move_of_the_host_A": 0.41, "guest_Bader_charge_e": -0.8, "segregation_energy_eV": -1.15}}, {"form": "interstitial, on the plane", "such_places_per_nm2": 2.63, "r²SCAN": {"nearest_site_of_the_clean_cell_A": 1.73, "guest_to_neighbours_A": {"Ru": [1.99, 2.08, 2.08], "Ta": [2.21, 2.22, 2.24]}, "guest_Voronoi_volume_A3": 10.0, "largest_move_of_the_host_A": 0.25, "guest_Bader_charge_e": -0.76, "segregation_energy_eV": -1.06}}, {"form": "interstitial, on the plane", "such_places_per_nm2": 2.63, "r²SCAN": {"nearest_site_of_the_clean_cell_A": 1.66, "guest_to_neighbours_A": {"Ru": [1.98, 2.01, 2.17], "Ta": [2.21, 2.21, 2.3]}, "guest_Voronoi_volume_A3": 10.1, "largest_move_of_the_host_A": 0.33, "guest_Bader_charge_e": -0.68, "segregation_energy_eV": -1.02}}, {"form": "interstitial, on the plane", "such_places_per_nm2": 2.63, "r²SCAN": {"nearest_site_of_the_clean_cell_A": 1.64, "guest_to_neighbours_A": {"Ru": [1.98, 2.11, 2.3], "Ta": [2.13, 2.25, 2.42, 2.55]}, "guest_Voronoi_volume_A3": 10.2, "largest_move_of_the_host_A": 0.4, "guest_Bader_charge_e": -0.85, "segregation_energy_eV": -0.92}}, {"form": "interstitial, on the plane", "such_places_per_nm2": 2.63, "r²SCAN": {"nearest_site_of_the_clean_cell_A": 1.56, "guest_to_neighbours_A": {"Ru": [2.04, 2.05, 2.17], "Ta": [2.14, 2.28, 2.42, 2.58]}, "guest_Voronoi_volume_A3": 10.2, "largest_move_of_the_host_A": 0.59, "guest_Bader_charge_e": -0.8, "segregation_energy_eV": -0.69}}, {"form": "interstitial, on the plane", "such_places_per_nm2": 2.63, "r²SCAN": {"nearest_site_of_the_clean_cell_A": 1.73, "guest_to_neighbours_A": {"Ru": [1.98, 2.1, 2.12], "Ta": [2.2, 2.2, 2.22]}, "guest_Voronoi_volume_A3": 9.9, "largest_move_of_the_host_A": 0.26, "guest_Bader_charge_e": -0.81, "segregation_energy_eV": -0.65}}], "lowest_form": {"segregation_energy_eV": {"r²SCAN": -1.15, "PBEsol": -1.2, "RPBE": -1.04}, "agreement": "The methods agree on the sign. In r²SCAN, PBEsol and RPBE the interface binds the guest. They span 0.16 eV, or 13% of the largest."}, "cohesion": {"method": "The cell is parted between its two materials by 13 Å of vacuum, with a dipole correction, and relaxed. The change in the work of separation is the guest's energy on the faces less that in its lowest form at the interface (Rice and Wang's measure), so a positive one strengthens it and a negative one embrittles it. This is ideal brittle parting, with no plasticity, and it matters only as far as the guest gathers there. r²SCAN relaxed 2 of the potential's forms on the faces. The two materials stay joined at the cell's second interface.", "lab_check": "This sort missed its lab check, of the sign of a guest's effect on adhesion. With the guest in the lowest form that counted on either face, r²SCAN (in some cases r²SCAN+rVV10) had the right sign in 12 of 13 cases where it lowers a measured adhesion, and in 6 of 11 where it raises one (3 of 11 before we found values on oxides' faces unsound, and stopped counting them). With the guest kept on the wire's face those were 9 of 13 and 9 of 11. Most of the measurements are loose, and a bare face can be far more reactive than a real one.", "doubts": ["Some of these results are doubtful; see the notes after them."], "with_the_guest_on_the_face_of_the_wire": {"form": "added, 1.2 Å beyond the outermost plane of the face of Ru", "r²SCAN": {"guest_to_neighbours_A": {"Ru": [2.0, 2.01, 2.01]}, "largest_move_of_the_host_A": 0.11, "guest_Bader_charge_e": 0.02, "change_in_work_function_eV": 0.18, "segregation_energy_eV": -1.13}, "change_in_work_of_separation_eV_per_guest": {"r²SCAN": 0.02, "PBEsol": 0.12, "RPBE": 0.14}, "at_this_coverage": {"r²SCAN": {"J_m2": 0.0, "percent_of_the_clean_work": 0.1}}, "agreement": "In PBEsol and RPBE it raises the work of this parting, which isn't the easiest. In r²SCAN the value is within 0.05 eV of zero. They span 0.12 eV, or 86% of the largest."}, "with_the_guest_on_the_face_of_the_other_material": {"form": "added, 0.7 Å beyond the outermost plane of the face of Ta", "r²SCAN": {"guest_to_neighbours_A": {"Ta": [2.13, 2.13, 2.32, 2.32]}, "largest_move_of_the_host_A": 0.36, "guest_Bader_charge_e": -1.34, "change_in_work_function_eV": 0.09, "segregation_energy_eV": -1.19}, "change_in_work_of_separation_eV_per_guest": {"r²SCAN": -0.04, "PBEsol": 0.17, "RPBE": 0.04}, "at_this_coverage": {"r²SCAN": {"J_m2": -0.01, "percent_of_the_clean_work": -0.2}}, "agreement": "In PBEsol it raises the work of separation of the interface. In r²SCAN and RPBE the value is within 0.05 eV of zero. They span 0.21 eV, or 124% of the largest."}, "notes_on_the_results": {"doubts": ["The clean Ru parts more easily within itself, so this isn't where the joint would break, and its own atoms may also gain by staying on the other face."]}}, "structure": {"about": "The lowest form at the interface, relaxed in r²SCAN, in Å, from the guest outwards. The interface is normal to z.", "cell": [[-4.056, 7.026, 0.0], [-6.76, -7.026, 0.0], [-0.544, -0.341, 24.447]], "atoms": "B 0.00 0.00 0.00; Ru 1.24 -0.53 -1.45; Ru -1.60 -0.55 -1.23; Ta -1.60 0.60 1.30; Ru -0.23 1.84 -1.19; Ta 1.73 -1.00 1.10; Ta 1.06 1.85 1.08; Ta -0.93 -2.23 1.08; Ru -0.07 -2.93 -1.18; Ru 2.57 1.80 -1.22; Ru -0.21 0.29 -3.40; Ta 0.12 -0.23 3.52; Ru -2.86 1.79 -1.20; Ru 2.57 -2.79 -1.23; Ta -2.00 3.30 1.09; Ru 3.83 -0.55 -1.22; Ta -3.82 -1.06 1.08; Ru -2.85 -2.79 -1.23; Ru 1.17 -2.10 -3.41; Ru -1.50 -2.07 -3.37; Ta 4.09 0.47 1.09; Ru 2.55 0.31 -3.42; Ta -0.42 2.56 3.46; Ru 1.16 2.61 -3.34; Ru -2.89 0.28 -3.37; Ta 2.56 1.17 3.45; Ru 1.28 4.12 -1.18; Ta -2.34 -1.64 3.46; Ru -4.28 -0.41 -1.27; Ru -1.54 2.63 -3.36; Ta 0.63 -3.01 3.48; Ta -2.93 1.22 3.54; Ta 0.44 4.67 1.11; Ta 3.51 3.21 1.07; Ta 3.10 -1.65 3.48; Ta -0.32 -5.13 1.06; Ru -1.60 -5.16 -1.23; Ru -0.18 -4.41 -3.37; Ta 2.01 3.96 3.47; Ru 1.16 -0.49 -5.50; Ru -1.55 -0.50 -5.49; Ru 3.86 2.65 -3.37; Ru -0.19 1.86 -5.48; Ta -1.77 -4.46 3.44; Ta -1.35 0.46 5.82; Ru -0.15 4.95 -3.39; Ta 1.61 -0.94 5.81; Ta 1.10 1.85 5.78; Ru -0.19 -2.84 -5.50; Ru 5.20 0.29 -3.38; Ta -0.81 -2.36 5.80; Ru 2.51 1.86 -5.49; Ta -5.29 -0.27 3.46; Ru -2.89 1.85 -5.48; Ru 2.52 4.98 -3.36; Ru 2.53 -2.84 -5.48; Ru 3.87 -0.50 -5.49; Ru -2.89 -2.83 -5.47; Ta -1.90 3.28 5.81; Ru -4.25 -0.48 -5.48; Ru 1.17 4.18 -5.48; Ta -3.80 -0.95 5.80; Ta 4.06 0.44 5.79; Ta 0.55 4.64 5.80; Ta -3.25 -3.76 5.79; Ru -0.20 0.29 -7.63; Ru -1.55 -5.17 -5.47; Ta -0.26 -5.17 5.79; Ru 1.15 -2.05 -7.62; Ru 2.50 0.30 -7.63; Ru -1.56 -2.05 -7.62; Ru 1.15 2.64 -7.62; Ta 0.08 -0.22 8.15; Ru -2.91 0.30 -7.62; Ru -1.56 2.63 -7.61; Ta -0.33 2.56 8.16; Ta 2.67 1.10 8.12; Ta -2.73 1.10 8.12; Ta -2.31 -1.73 8.15; Ta 0.68 -3.06 8.17; Ru -0.20 -4.39 -7.62; Ta 3.10 -1.73 8.15; Ru 3.85 2.64 -7.62; Ru -0.20 4.97 -7.63; Ru 5.21 0.29 -7.62; Ta 2.03 3.97 8.17; Ru 2.50 4.98 -7.62; Ta -1.68 -4.47 8.16; Ta -5.32 -0.22 8.15; Ru 1.15 -0.49 -9.75; Ru -1.56 -0.48 -9.76; Ru -0.22 1.86 -9.76; Ru -0.22 -2.82 -9.76; Ru 2.48 1.87 -9.76; Ru -2.93 1.87 -9.76; Ru 2.50 -2.83 -9.76; Ru 3.85 -0.48 -9.76; Ru 0.67 -0.88 10.48; Ru -2.91 -2.83 -9.76; Ru -0.83 1.48 10.45; Ru -4.26 -0.49 -9.76; Ru -2.09 -0.73 10.46; Ru 1.82 1.58 10.42; Ru 1.14 4.20 -9.76; Ru -0.81 -3.10 10.45; Ru 3.32 -0.73 10.46; Ru 1.97 -3.21 10.43; Ru -3.59 1.58 10.42; Ru -1.57 -5.17 -9.76; Ru 0.54 3.92 10.45; Ru -3.44 -3.21 10.43; Ru -4.74 -0.88 10.48; Ru -0.20 0.29 -11.85; Ru -2.18 -5.55 10.45; Ru 1.14 -2.06 -11.86; Ru 2.48 0.32 -11.86; Ru -1.58 -2.02 -11.87; Ru 1.10 2.66 -11.86; Ru -2.92 0.32 -11.86; Ru -1.59 2.63 -11.87; Ru -0.25 -4.37 -11.86; Ru 3.81 2.63 -11.87; Ru -0.23 5.00 -11.87; Ru 5.21 0.29 -11.84; Ru 2.49 4.97 -11.86"}, "run_times": ["relaxations with the learned potential PET-MAD, which propose the guest's sites, 4 runs (96 to 124 atoms): 93 to 247 s each on 16 vCPUs (AMD EPYC).", "r²SCAN relaxation, 14 runs (96 to 125 atoms): 79 to 1,194 s each on 8 vCPUs (AMD EPYC, Intel Xeon).", "r²SCAN single point, with a search for lower electronic states, in the DFT code, 3 runs (96 to 97 atoms): 659 to 976 s each on 8 vCPUs (AMD EPYC).", "PBEsol stresses of the perfect crystal, for its lattice, in the DFT code (2 atoms): 13 s on 16 vCPUs (AMD EPYC).", "PBEsol single point, with a search for lower electronic states, in the DFT code, 2 runs (96 to 97 atoms): 295 to 452 s each on 8 vCPUs (AMD EPYC).", "RPBE stresses of the perfect crystal, for its lattice, in the DFT code (2 atoms): 13 s on 16 vCPUs (AMD EPYC).", "RPBE single point, with a search for lower electronic states, in the DFT code, 2 runs (96 to 97 atoms): 255 to 383 s each on 8 vCPUs (AMD EPYC).", "r²SCAN single point, with a search for lower electronic states, in the DFT code, 7 runs (124 to 125 atoms): 865 to 1,733 s each on 16 vCPUs (AMD EPYC, Intel Xeon).", "PBEsol single point, with a search for lower electronic states, in the DFT code, 3 runs (124 to 125 atoms): 380 to 1,475 s each on 16 vCPUs (AMD EPYC, Intel Xeon).", "RPBE single point, with a search for lower electronic states, in the DFT code, 3 runs (124 to 125 atoms): 409 to 1,597 s each on 16 vCPUs (AMD EPYC, Intel Xeon).", "r²SCAN relaxation, in which at least one calculation stopped for want of memory, 4 runs: 751 to 2,671 s each on 8 vCPUs (Intel Xeon).", "r²SCAN relaxation (124 atoms): 16 s on one H200.", "r²SCAN relaxation, 3 runs (124 to 125 atoms): 17 to 34 s each on one H100.", "r²SCAN single point, with a search for lower electronic states, in the DFT code (124 atoms): 65 s on one H200.", "r²SCAN single point, with a search for lower electronic states, in the DFT code, 2 runs (125 atoms): 79 to 80 s each on one H100.", "PBEsol single point, with a search for lower electronic states, in the DFT code, 2 runs (125 atoms): 33 to 35 s each on one H100.", "RPBE single point, with a search for lower electronic states, in the DFT code, 2 runs (125 atoms): 32 to 34 s each on one H100."]}